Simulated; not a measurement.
{"formula": "La3SbTe2", "space_group": "Immm", "property": "Bader charges", "method": {"name": "r²SCAN+rVV10, with Bader's analysis of the density", "program": "our DFT code", "known_error": "In our tests on over 100 crystals, our DFT code's and VASP's mean charges of an element differed by 0.01 e in the median, and by about 0.3 e at most, in perchlorates, where our DFT code's match a calculation with all the electrons."}, "notes": ["A Bader charge is not an oxidation state: in a salt it's usually smaller, and in an alloy it also counts how the atoms share the space.", "Our own script averages the atoms' charges, and gives any maximum of the density on a bond between two like atoms of a non-metal or metalloid to those atoms.", "Electrons between the atoms, as in an electride, count as an atom's unless the density has a maximum there.", "The values leave out spin–orbit coupling."], "values": {"mean_charges_e": {"La": 1.53, "Sb": -1.74, "Te": -1.43}, "mean_basin_volumes_Å3": {"La": 24.7, "Sb": 44.3, "Te": 43.2}}, "structure": {"cell": {"a": 4.587, "b": 6.477, "c": 13.781}, "sites": [["La", "2a", 0, 0, 0], ["La", "4i", 0, 0, 0.3384], ["Sb", "2d", 0.5, 0, 0.5], ["Te", "4j", 0.5, 0, 0.168]], "relaxed_in": "r²SCAN+rVV10", "starting_structure": "a calculated one from the Alexandria database"}, "ground_state": {"method": "r²SCAN+rVV10", "program": "our DFT code", "energy_above_hull_meV_per_atom": 0, "magnetic_order": "none"}, "run_times": {"this_property": ["Our DFT code, r²SCAN+rVV10 single point with Bader charges (6 atoms, 480 k-points): 36 s on 4 vCPUs (AMD EPYC)."]}}